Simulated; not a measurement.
{"formula": "NaSbS2", "space_group": "C2/m", "property": "effective masses", "method": {"name": "r²SCAN without spin–orbit coupling or phonons, as the bare bands' conductivity masses, averaged over each edge's carriers at 300 K", "program": "The DFT code and BoltzTraP2 26.3.1", "known_error": "In our tests against HSE06 with spin–orbit coupling, r²SCAN's mean masses were 8% off for the electrons of 12 semiconductors and 13% off for the holes of nine, which were mostly too light."}, "notes": ["A carrier's mass is the harmonic mean over directions.", "The distance to the next band is the least at one k-point, among the states within 0.1 eV of the edge.", "Spin–orbit coupling on its heavy atoms can change the masses markedly.", "Coordinates of k are in the reciprocal axes of the conventional cell.", "The remaining notes are on the crystal's structure and ground state.", "A real form can lie above another if it is made at high pressure or temperature. DFT can also misrank two forms, as r²SCAN puts rutile above anatase, and hcp Co above bcc."], "caution": "The crystal's structure or ground state is in some doubt; see the notes after the results.", "structure": {"cell": {"a": 12.773, "b": 5.571, "c": 5.897, "beta": 116.07}, "sites": [["Na", "4i", 0.1268, 0, 0.374], ["Sb", "4i", 0.3668, 0, 0.084], ["S", "4i", 0.1371, 0, 0.8767], ["S", "4i", 0.3786, 0, 0.6862]], "relaxed_in": "r²SCAN", "starting_structure": "a calculated one from the Materials Project"}, "values": {"electron_mass_mₑ": 0.1, "electron_masses_by_direction_mₑ": {"along b": 0.037, "at 10° from [10−1]": 0.67, "at 29° from the normal to the ab plane": 2.4}, "electron_density_of_states_mass_mₑ": 0.59, "effective_density_of_conduction_states_at_300_K_per_cm3": 1.1e+19, "conduction_bottom_at": "near k = (0.95, 0.44, −0.51)", "distance_to_the_next_conduction_band_eV": 0.71, "hole_mass_mₑ": 0.16, "hole_masses_by_direction_mₑ": {"along b": 0.057, "along c": 0.57, "normal to the bc plane": 9.2}, "hole_density_of_states_mass_mₑ": 1.2, "effective_density_of_valence_states_at_300_K_per_cm3": 3.3e+19, "valence_top_at": "near k = (0.95, 0.44, −0.51)", "distance_to_the_next_valence_band_eV": 0.19}, "ground_state": {"method": "r²SCAN", "program": "dft", "energy_above_hull_meV_per_atom": 27, "magnetic_order": "none"}, "notes_on_the_results": {"notes": ["The interpolation failed our checks on a uniform k-mesh of 288 points, so these masses are from one of 768, with any finer points near the band edges.", "The remaining notes are on the crystal's structure and ground state.", "The crystal lies 27 meV per atom above another structure of this formula, one from the Materials Project in space group C2/c.", "Without spin–orbit coupling, a narrow gap in r²SCAN of a compound of Sb, Te, Hg or Tl can be too wide as well as too narrow."]}, "run_times": {"this_property": ["r²SCAN single point with band energies, 4 runs (8 atoms, 48 k-points): from 6 s (bands at 2 k-points) to 13 s (bands at 117 k-points) on 4 vCPUs (AMD EPYC), summing to 39 s.", "r²SCAN single point with band energies, 9 runs (8 atoms, 48 k-points): from 10 s (bands at 320 k-points) to 20 s (bands at 259 k-points) on 16 vCPUs, summing to 1.8 min.", "BoltzTraP2, band interpolation and Boltzmann transport (8 atoms, 3 bands, 548 irreducible k-points): 6 s on 4 vCPUs (AMD EPYC).", "BoltzTraP2, band interpolation and Boltzmann transport (8 atoms, 3 bands, 1,653 irreducible k-points): 2.3 min on 32 vCPUs (AMD EPYC).", "Together these used 1.8 vCPU-hours."]}}